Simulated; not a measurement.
{"formula": "Mn6Zn2CN", "space_group": "P4/mmm", "property": "magnetocrystalline anisotropy and orbital moments", "method": {"name": "r²SCAN with spin–orbit coupling, in the projected form, by second variation, summed by tetrahedra, without the spins' canting", "program": "dft", "known_error": "On 20 ferromagnetic metals in our tests, given their measured structures and orders, it had the measured easy direction for 16 and the anisotropy constant within a factor of two for 10, but another order can reverse its sign. r²SCAN has no unique form for spins that can tilt. On 60 random magnets with small cells, in the DFT code but with smearing, older PAW data and coarser k-meshes, the spin–orbit part in its multicollinear form, which we trust less, differed from the projected form's by a median of 21%, and had the other sign for 6."}, "notes": ["The anisotropy is for 0 K, and includes the dipolar energy. We haven't tested the orbital moments against measurements.", "The remaining notes are on the crystal's structure and ground state.", "r²SCAN can give a metal moments that are too large, or that the real one lacks, and can choose the wrong order.", "r²SCAN's large moments on Mn made several metals' volumes over 5% too large in our tests."], "caution": "The crystal's structure or ground state is in some doubt; see the notes after the results.", "values": {"anisotropy_constant_MJ_per_m3": -1.05, "anisotropy_energy_meV_per_magnetic_atom": -0.14, "easy_plane_at_right_angles_to": "c", "direction_is_clear_of_the_k_point_error": true, "field_that_turns_it_out_of_the_plane_T": 4.9, "spin_magnetisation_T": 0.54, "orbital_moments_μB": {"spins along c": {"Mn1": 0.007, "Mn2": 0.006, "Mn3": 0.009, "Zn": -0.002, "N": -0.004}, "spins along a": {"Mn1": 0.009, "Mn2": 0.006, "Mn3": 0.003, "Zn": -0.001, "N": 0.001}}}, "structure": {"cell": {"a": 3.991, "c": 7.864}, "sites": [["Mn", "2e", 0, 0.5, 0.5], ["Mn", "2f", 0, 0.5, 0], ["Mn", "2g", 0, 0, 0.2505], ["Zn", "2h", 0.5, 0.5, 0.2379], ["C", "1a", 0, 0, 0], ["N", "1b", 0, 0, 0.5]], "relaxed_in": "r²SCAN", "starting_structure": "a calculated one from the Materials Project"}, "ground_state": {"method": "r²SCAN", "program": "dft", "energy_above_hull_meV_per_atom": 0, "magnetic_order": "ferrimagnetic", "kind_of_order_is_decided_in_this_method": false}, "notes_on_the_results": {"notes": ["In the calculated order, spins are opposed in all of the Mn1–Mn3 pairs at 2.80 Å and in none of the Mn2–Mn3 pairs at 2.80 Å. An element's sites are numbered as they come in the structure. The real crystal's pattern can be another.", "Spin–orbit coupling is added to the collinear state by second variation. In r²SCAN the spin moments within atomic spheres are Mn1 −3.27, Mn2 3.01, Mn3 3.03, Zn −0.06, C −0.23, N 0.03 μB.", "The spins lie in the plane at right angles to c. Along c they cost 0.137 meV per magnetic atom more, so K = −1.05 MJ/m³.", "In meV per magnetic atom, the energy along a less that along c is made of −0.006 from spin–orbit coupling in second variation with smearing, +0.000 from removing the smearing and −0.131 from the dipolar fields between the atoms (without a sample's shape). Half the change in each element's spin–orbit energy is Mn −0.001, Zn −0.003, C +0.000, N −0.001. That splits what two elements cause together equally between them, and would add up to the first part if second order were exact.", "Orbital moments are means over a site's atoms, projected on orthogonalised (Löwdin) atomic orbitals, in second variation, and positive where parallel to the atom's spin.", "As a magnet it has no easy axis, and so no magnetic hardness.", "The dipolar part is summed over the spin density of the run without spin–orbit coupling. It leaves out each atom's field on itself, taking an atom to be all the points that lie nearest to it. With touching spheres as the atoms, it would be −0.130 meV per magnetic atom, in place of −0.131.", "In its projected form, r²SCAN sees the spin density only along the direction that is being tested, so a tilt of the spins away from that direction has no exchange field. Symmetry lets the spins cant when they lie along some of these directions. The projected form leaves out the energy of that canting, which can exceed the whole anisotropy, and reverse its sign.", "The finest k-mesh has 3,456 points. The directions' energies are summed on it by tetrahedra, which have no smearing but converge more slowly with the k-mesh. The density, the spin and orbital moments and the elements' shares have a Gaussian smearing of 0.1 eV. The PAW data and the cutoff, of 561 eV, are the defaults of the DFT code.", "The remaining notes are on the crystal's structure and ground state.", "The magnetic order is undecided, since the lowest states are too close to rank with confidence."]}, "run_times": {"this_property": ["r²SCAN single point (10 atoms, 432 k-points, spin-polarised): 20 s on 4 vCPUs (Intel Xeon).", "NumPy and SciPy, dipolar sum over the spin density: 4 s on 4 vCPUs (Intel Xeon).", "r²SCAN single point with force-theorem magnetic anisotropy, continued from the converged state (10 atoms, 432 k-points, 3,456-point k-mesh for the non-self-consistent bands, spin-polarised): 3.1 min on 4 vCPUs (Intel Xeon).", "Together these used 14 vCPU-minutes."]}}